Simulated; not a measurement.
{"formula": "Ag2CdSnS4", "space_group": "Pc", "property": "point defect", "of": {"defect": "Cd vacancy"}, "method": {"name": "HSE06 supercell at one k-point, with the atoms held where r²SCAN+rVV10 left them after a search in PBEsol, and corrected for its size", "program": "VASP 6.6.1, with our DFT code for the band gap and the permittivities, and pydefect 0.10.1 for the correction"}, "notes": ["Charges from +2 to −2 were calculated, in a supercell of 48 atoms whose images lie 9.7 Å apart. There, at one mean-value k-point, away from Γ, VASP relaxed 30 defect structures with PBEsol, and then, with r²SCAN+rVV10, the best at each charge that the defect held. A relaxation stops, often at its first step in the second functional, once it is predicted to gain under 4 meV more in the first or 8 meV in the second, and that gain is counted. One that runs out of steps may have up to 50 meV left. The size correction (after Kumagai and Oba) uses a static permittivity of 9.1 to 9.5 by axis.", "Only the nearest neighbours are listed, so longer bonds may be left out.", "The remaining notes are on the crystal's structure and ground state.", "r²SCAN+rVV10 puts Cu's and Ag's filled d levels too high, so such a compound's gap is typically 0.6 to 1.1 eV too narrow, and can close."], "caution": "Some of these results are doubtful; see the notes after them.", "values": {"host_band_gap_eV": 1.58, "stable_charges": [0, -2], "transition_levels": [{"charges": "0/-2", "above_valence_band_eV": 0.83, "below_conduction_band_eV": 0.75}]}, "structure": {"cell": {"a": 6.73, "b": 7.037, "c": 10.608, "beta": 129.5}, "sites": [["Ag", "2a", 0, 0.1566, 0], ["Ag", "2a", 0.2629, 0.3293, 0.7515], ["Cd", "2a", 0.7474, 0.324, 0.2448], ["Sn", "2a", 0.4981, 0.1742, 0.4981], ["S", "2a", 0.1353, 0.3306, 0.2552], ["S", "2a", 0.3736, 0.1474, 0.9961], ["S", "2a", 0.6271, 0.3324, 0.7421], ["S", "2a", 0.8579, 0.1781, 0.5]], "relaxed_in": "r²SCAN+rVV10", "starting_structure": "a calculated one from the Open Quantum Materials Database"}, "ground_state": {"method": "r²SCAN+rVV10", "program": "our DFT code", "energy_above_hull_meV_per_atom": 6, "magnetic_order": "none"}, "notes_on_the_results": {"notes": ["VASP then ran HSE06 on five of the defect's structures and on the perfect cell, with the atoms held. Those are the states that were stable in r²SCAN or might become so, and the hybrid hasn't tested any other charge. The valence-band top is the perfect cell's highest level, moved by r²SCAN's step from its k-point to the true top, and the gap of 1.6 eV is HSE06's by our DFT code. These values leave out spin–orbit coupling, which narrows the ground state's gap by 0.02 eV.", "As the Fermi level rises through the gap, the defect's charge goes from 0 to −2. (0/−2) lies 0.83 eV above the valence-band top and 0.75 eV below the conduction-band bottom. It takes more than one electron at once (negative U), and there the charge −1 lies 0.18 eV higher. No positive state was found to be stable in the gap (though +1 misses by under 0.01 eV).", "Counting from the valence-band top, the study from r²SCAN+rVV10's energies, in the same gap, has (0/−1) at 0.53 eV; (−1/−2) at 0.93 eV.", "At a charge of −2, its 4 nearest S (at first 2.53 Å away) move about 0.25 Å inwards. At a charge of 0, one S atom nearby moves 1.1 Å towards the site, and then has 1 S at 2.07 Å, while one other S atom moves 1.0 Å towards the site.", "At a charge of +2 and +1 at least one starting structure didn't settle, or rearranged the whole cell, and is left out. At a charge of 0 or above, the vacancy's holes can bond the anions around it in many ways. So further starting structures brought those anions together, or moved one towards the empty site. The most promising new structures, if any, were also relaxed in r²SCAN+rVV10, and count where it finds them clearly lower. A still lower one isn't ruled out."], "on_the_method": {"known_error": "This sort of defect wasn't checked systematically, but donors' levels deeper than 0.1 eV were 0.3 eV from measured ones on average, and anion vacancies' 0.5 eV."}}, "run_times": {"this_property": ["Our DFT code, r²SCAN single point (16 atoms, 36 k-points): 19 s on 4 vCPUs (AMD EPYC).", "Our DFT code, r²SCAN single point (16 atoms, 96 k-points): 12 s on 16 vCPUs (AMD EPYC).", "Our DFT code, r²SCAN single point with band energies (16 atoms, 72 k-points, bands at 127 k-points): 30 s on 16 vCPUs (AMD EPYC).", "Our DFT code, r²SCAN single point with band energies, 2 runs (16 atoms): 30 s (54 k-points, bands at 4 k-points) and 36 s (72 k-points, bands at 5 k-points) on 4 vCPUs (AMD EPYC).", "Our DFT code, HSE06 single point (16 atoms, 54 k-points): 2.7 min on 32 vCPUs (AMD EPYC).", "Our DFT code, r²SCAN DFPT Γ-point phonons, permittivity and Born charges with their ground state (16 atoms, 72 k-points, 294-point k-mesh for the density and further k-points of its own for the field's response): 7.8 min on 16 vCPUs (AMD EPYC).", "pydefect, finite-size charge corrections, 26 runs: 2 to 3 s each on 4 vCPUs (AMD EPYC), summing to 57 s.", "Its runs, timed or not, include those on the perfect crystal, and the semilocal search for the defect's structures."]}}